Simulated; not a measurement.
{"material": "amorphous SiO₂/largely crystalline HfO₂ with an oxide layer of 50% Ga and 50% Sn, at 3.6×10¹⁴ cations/cm²", "family": "thinner and thicker dipole layers between amorphous silica and largely crystalline hafnia", "design": {"dopant": "Sn", "codopant": "Ga", "share": 50, "cations": 4}, "added_cations_1e14_per_cm2": {"Ga": 1.81, "Sn": 1.81}, "method": "Learned potentials made this structure. NEP89 quenched the two films, and PET-MAD relaxed them, and then, with every mass set to 25 u, melted the middle of the stack at 5000 K, held it at 3200 K for 4.5 ps, cooled it to 1400 K in 9 ps and then to 100 K, and relaxed it. r²SCAN at 500 eV (PAW, Γ point, dipole correction) then relaxed it for up to 12 steps, towards 0.12 eV/Å. Atoms tagged 0 stayed where the potentials put them, and those tagged 2 moved as one body. The undoped stacks' and crystalline oxides' values were calculated beforehand in the DFT code, with the same PAW files. A threshold shift is the vacuum step of a blank, which is the same stack with a layer of HfO₂, less this stack's. The blank's layer has as many cations as this one. What HSE06 adds to the blank is taken from a blank with eight. No cell was tested for whether bonds still join the silica to the hafnia.", "check_against_measurements": "At this dose the method failed its check. With La, Al and Y, mean shifts from the blank were 0.165 V off, where predicting no shift gives 0.166, though the three came out in the measured order. From the stack with no layer, which wasn't the check's zero, they were 0.05 V off. The measured values were interpolated or scaled from other doses, and the other elements and quantities are unchecked at this one. No measured shift was compared for Ga. No measured shift was compared for Sn.", "limits": "There is no silicon channel, gate metal or fixed charge, and the layer was put at the interface by hand. The potentials have no explicit long-range electrostatics. PET-MAD's energies favour large dipoles more than r²SCAN's do, so it probably exaggerates differences between layers. The slab's free faces can set its gap. The melt's height is fixed by an assumed volume for each oxide, which the added thickness mostly repeats.", "note": "This is one small glass. Its step scatters from glass to glass by 0.6 to 1.2 V, depending on the layer, so only the mean of many is a prediction. A state's shares are as the DFT code divides it among the atoms, and another division would give other shares.", "zero_of_the_shifts": "The blank only adds HfO₂ to HfO₂, which should shift nothing, yet its vacuum step lies 0.21 ± 0.05 V from that of the stack with no layer, for an unknown cause. So the zero of these shifts is unsure by about that much, and those from the blank were mostly more negative than the measured ones.", "threshold_shift_of_all_cells_V": {"mean": 0.028, "standard_error": 0.079, "cells": 119, "mean_from_the_stack_with_no_layer": 0.277}, "r2SCAN": {"vacuum_step_hafnia_less_silica_eV": -1.099, "slab_gap_eV": 1.892, "highest_filled_state_shares": {"O": 0.95, "Si": 0.0, "Hf": 0.05, "Sn": 0.0, "Ga": 0.0}, "lowest_empty_state_shares": {"O": 0.53, "Si": 0.04, "Hf": 0.02, "Sn": 0.42, "Ga": 0.0}, "threshold_shift_V": -0.304, "largest_force_left_eV_per_angstrom": 0.114, "dopants": {"Ga": {"effective_coordination_number": 3.96, "oxygen_bond_angstrom": 1.879, "share_of_its_oxygens_on_Si": 0.38, "share_of_its_oxygens_on_Hf": 0.88}, "Sn": {"effective_coordination_number": 4.71, "oxygen_bond_angstrom": 2.023, "share_of_its_oxygens_on_Si": 0.38, "share_of_its_oxygens_on_Hf": 0.62}}, "Si_O_Si_bridges": 44, "oxygens_on_one_Si": 8, "O_O_bonds": 0}, "structure_from_the_learned_potentials": {"cell_angstrom": [10.5, 10.5, 28.0], "elements": "O O O Si O Si Si Si Si O O O Si O O Si O O Si O Si O O Si O Si O Si O Si O O O O O Si O O Si O Si O O O O O O Si O O O O O O O Si O Si Si Si Si O Si O O O O O Si O O O O Hf O Hf Hf O O O O O O O O O Hf Hf O O O Hf O Hf O O O O Hf O Hf O O O Hf O Hf Hf O O O O Hf Hf Hf O Hf Hf O Hf O O O Hf Hf Hf O O O Hf O Hf O O O O O O O O Hf O O O O Sn O O Ga Ga O O Sn O O", "tags": "10100111100101111100001100001000111111010101001000010001111010110101010022122122122221112121112222212211211121221221111211112212122111212111122211111111111", "positions_angstrom": [[2.936, 5.252, 10.437], [8.64, 5.703, 7.638], [1.954, 9.723, 9.265], [5.654, 4.928, 6.829], [6.681, 10.021, 8.938], [5.481, 0.531, 8.953], [0.379, 4.02, 11.902], [3.086, 5.389, 12.088], [1.694, 4.856, 9.378], [6.353, 4.644, 8.275], [8.553, 8.902, 7.52], [0.076, 2.453, 12.145], [1.719, 0.686, 8.62], [7.442, 0.416, 11.673], [7.041, 5.627, 11.817], [8.619, 9.914, 11.15], [2.408, 0.26, 14.901], [10.122, 10.357, 11.79], [2.967, 1.622, 6.05], [2.766, 3.223, 5.739], [8.082, 9.222, 9.018], [2.188, 3.916, 8.108], [8.153, 8.408, 10.422], [0.663, 1.137, 11.43], [8.873, 7.211, 5.491], [7.969, 4.474, 8.485], [9.904, 9.843, 5.479], [2.728, 4.519, 6.693], [9.457, 4.684, 12.302], [0.227, 0.651, 6.02], [0.451, 7.987, 6.861], [4.494, 1.259, 5.557], [7.311, 3.03, 11.494], [9.033, 10.432, 9.624], [8.516, 4.633, 9.938], [3.249, 8.817, 8.979], [1.16, 1.486, 9.926], [5.682, 8.256, 12.129], [8.563, 2.838, 6.097], [2.014, 0.863, 12.261], [8.208, 5.837, 6.068], [5.404, 1.331, 10.412], [2.876, 1.287, 7.644], [8.224, 8.964, 12.787], [8.455, 3.114, 7.711], [5.592, 3.574, 5.963], [4.421, 4.78, 12.894], [9.53, 8.482, 6.307], [0.432, 0.506, 7.636], [6.58, 5.996, 6.02], [1.726, 0.815, 5.358], [3.807, 8.204, 10.351], [4.114, 5.325, 6.954], [0.811, 6.047, 8.647], [7.326, 1.817, 5.682], [6.676, 8.767, 13.304], [3.666, 9.54, 12.791], [2.36, 10.282, 13.366], [4.064, 8.25, 11.921], [1.43, 6.865, 7.395], [6.433, 1.672, 11.692], [1.761, 5.754, 6.244], [8.075, 4.451, 11.457], [0.637, 4.125, 10.317], [8.563, 4.352, 5.412], [3.25, 6.965, 12.492], [5.712, 1.647, 7.796], [4.323, 9.941, 8.53], [5.797, 2.002, 6.225], [6.63, 7.416, 14.259], [2.737, 7.598, 8.025], [9.898, 2.016, 5.716], [8.142, 2.951, 20.828], [9.616, 9.95, 22.213], [4.052, 6.08, 18.207], [9.617, 2.95, 22.213], [1.778, 8.2, 21.11], [3.356, 8.215, 15.512], [0.411, 4.698, 22.581], [2.891, 6.45, 20.825], [1.026, 2.234, 16.637], [5.612, 6.452, 20.631], [8.47, 1.201, 22.642], [3.219, 4.7, 22.639], [8.14, 6.453, 20.829], [4.737, 0.667, 16.112], [2.801, 1.171, 16.874], [3.166, 7.679, 17.586], [0.411, 8.201, 22.584], [6.771, 1.13, 18.962], [5.611, 9.95, 20.632], [7.9, 9.823, 18.172], [6.119, 9.851, 14.383], [0.113, 6.627, 18.397], [0.365, 2.949, 20.625], [5.659, 1.2, 22.588], [2.893, 2.95, 20.825], [8.471, 8.202, 22.642], [4.365, 2.949, 22.215], [2.475, 9.768, 17.421], [7.028, 1.201, 21.117], [3.218, 1.201, 22.638], [6.663, 6.053, 16.631], [1.691, 4.698, 12.644], [7.03, 4.701, 21.115], [9.167, 3.172, 17.547], [5.946, 6.592, 18.397], [0.616, 9.901, 18.503], [0.362, 9.949, 20.626], [1.69, 8.039, 19.044], [0.363, 6.451, 20.626], [8.472, 4.703, 22.641], [7.781, 4.232, 16.534], [7.026, 8.202, 21.118], [1.78, 4.699, 21.11], [1.587, 1.232, 18.955], [1.314, 8.745, 15.51], [9.5, 1.362, 16.134], [1.03, 4.756, 18.798], [4.362, 9.95, 22.216], [7.72, 8.722, 16.55], [3.829, 2.38, 18.033], [7.794, 5.195, 14.628], [5.671, 2.72, 18.524], [1.779, 1.201, 21.109], [9.616, 6.451, 22.213], [7.009, 8.185, 19.079], [5.66, 4.7, 22.586], [1.191, 9.111, 13.479], [4.363, 6.449, 22.216], [5.614, 2.949, 20.631], [6.436, 1.506, 15.147], [7.634, 0.624, 16.517], [5.857, 1.824, 13.208], [3.218, 8.2, 22.637], [9.639, 8.448, 18.54], [0.41, 1.201, 22.581], [9.238, 5.9, 17.056], [1.292, 7.13, 16.772], [6.7, 4.575, 18.81], [0.378, 2.903, 18.487], [2.89, 9.951, 20.826], [8.139, 9.951, 20.829], [5.658, 8.2, 22.59], [9.571, 0.622, 14.345], [6.16, 5.587, 13.521], [9.53, 0.697, 18.34], [6.072, 3.089, 16.524], [9.786, 9.497, 13.677], [4.9, 9.315, 15.796], [5.056, 8.393, 17.407], [9.908, 7.944, 14.792], [8.264, 7.094, 15.685], [8.163, 2.704, 15.18], [0.163, 10.027, 16.467]]}, "structure_after_r2SCAN": {"cell_angstrom": [10.5, 10.5, 28.0], "elements": "O O O Si O Si Si Si Si O O O Si O O Si O O Si O Si O O Si O Si O Si O Si O O O O O Si O O Si O Si O O O O O O Si O O O O O O O Si O Si Si Si Si O Si O O O O O Si O O O O Hf O Hf Hf O O O O O O O O O Hf Hf O O O Hf O Hf O O O O Hf O Hf O O O Hf O Hf Hf O O O O Hf Hf Hf O Hf Hf O Hf O O O Hf Hf Hf O O O Hf O Hf O O O O O O O O Hf O O O O Sn O O Ga Ga O O Sn O O", "tags": "10100111100101111100001100001000111111010101001000010001111010110101010022122122122221112121112222212211211121221221111211112212122111212111122211111111111", "positions_angstrom": [[2.894, 5.079, 10.427], [8.64, 5.703, 7.638], [1.924, 9.69, 9.212], [5.654, 4.928, 6.829], [6.681, 10.021, 8.938], [5.478, 0.521, 8.968], [0.354, 3.788, 11.866], [3.054, 5.093, 12.069], [1.636, 4.802, 9.374], [6.353, 4.644, 8.275], [8.553, 8.902, 7.52], [0.107, 2.218, 12.149], [1.719, 0.686, 8.62], [7.382, 0.095, 11.786], [6.948, 5.27, 11.865], [8.603, 9.708, 11.194], [2.196, -0.384, 15.013], [10.096, 10.081, 11.826], [2.967, 1.622, 6.05], [2.766, 3.223, 5.739], [8.082, 9.222, 9.018], [2.188, 3.916, 8.108], [8.161, 8.286, 10.336], [0.647, 0.856, 11.479], [8.873, 7.211, 5.491], [7.969, 4.474, 8.485], [9.904, 9.843, 5.479], [2.728, 4.519, 6.693], [9.439, 4.436, 12.306], [0.227, 0.651, 6.02], [0.451, 7.987, 6.861], [4.494, 1.259, 5.557], [7.386, 2.718, 11.602], [8.996, 10.396, 9.712], [8.454, 4.472, 9.964], [3.228, 8.79, 9.013], [1.219, 1.36, 10.022], [5.648, 7.903, 12.102], [8.563, 2.838, 6.097], [1.909, 0.426, 12.389], [8.208, 5.837, 6.068], [5.425, 1.233, 10.466], [2.876, 1.287, 7.644], [8.168, 8.506, 12.756], [8.455, 3.114, 7.711], [5.592, 3.574, 5.963], [4.325, 4.361, 12.856], [9.53, 8.482, 6.307], [0.432, 0.506, 7.636], [6.58, 5.996, 6.02], [1.726, 0.815, 5.358], [3.696, 8.123, 10.396], [4.114, 5.325, 6.954], [0.811, 6.047, 8.647], [7.326, 1.817, 5.682], [6.655, 8.206, 13.319], [3.6, 9.154, 12.929], [2.204, 9.772, 13.444], [4.037, 7.963, 11.941], [1.43, 6.865, 7.395], [6.439, 1.403, 11.787], [1.761, 5.754, 6.244], [8.058, 4.18, 11.478], [0.574, 4.018, 10.28], [8.563, 4.352, 5.412], [3.283, 6.64, 12.486], [5.712, 1.647, 7.796], [4.315, 9.918, 8.6], [5.797, 2.002, 6.225], [6.625, 6.808, 14.217], [2.737, 7.598, 8.025], [9.898, 2.016, 5.716], [7.951, 2.069, 20.911], [9.424, 9.068, 22.296], [3.899, 5.332, 18.228], [9.426, 2.068, 22.296], [1.587, 7.318, 21.193], [3.262, 7.527, 15.512], [0.22, 3.816, 22.664], [2.7, 5.568, 20.908], [0.848, 1.441, 16.762], [5.421, 5.57, 20.714], [8.279, 0.319, 22.724], [3.028, 3.818, 22.722], [7.949, 5.571, 20.912], [4.579, -0.047, 16.152], [2.635, 0.402, 16.985], [3.068, 6.957, 17.6], [0.22, 7.319, 22.667], [6.596, 0.255, 19.04], [5.42, 9.068, 20.715], [7.718, 8.993, 18.244], [6.058, 9.237, 14.433], [0.034, 5.802, 18.42], [0.174, 2.067, 20.708], [5.468, 0.318, 22.671], [2.702, 2.068, 20.908], [8.28, 7.32, 22.725], [4.174, 2.067, 22.298], [2.334, 8.982, 17.49], [6.837, 0.32, 21.2], [3.027, 0.319, 22.721], [6.6, 5.298, 16.718], [1.658, 4.436, 12.627], [6.839, 3.819, 21.198], [8.977, 2.362, 17.697], [5.8, 5.74, 18.476], [0.458, 9.044, 18.578], [0.171, 9.067, 20.709], [1.57, 7.187, 19.102], [0.172, 5.569, 20.709], [8.28, 3.821, 22.724], [7.687, 3.464, 16.603], [6.835, 7.32, 21.201], [1.589, 3.817, 21.193], [1.416, 0.381, 19.038], [1.21, 8.009, 15.516], [9.357, 0.559, 16.252], [0.88, 3.909, 18.891], [4.171, 9.068, 22.299], [7.659, 7.965, 16.578], [3.698, 1.578, 18.144], [7.648, 4.473, 14.651], [5.547, 1.881, 18.598], [1.588, 0.319, 21.192], [9.425, 5.569, 22.296], [6.861, 7.322, 19.142], [5.469, 3.818, 22.668], [1.088, 8.533, 13.466], [4.172, 5.567, 22.298], [5.423, 2.068, 20.714], [6.324, 0.824, 15.214], [7.469, -0.122, 16.592], [5.825, 1.48, 13.296], [3.027, 7.318, 22.72], [9.513, 7.564, 18.602], [0.219, 0.319, 22.664], [9.195, 5.091, 17.019], [1.202, 6.39, 16.78], [6.532, 3.754, 18.912], [0.198, 2.075, 18.6], [2.699, 9.069, 20.909], [7.948, 9.069, 20.912], [5.467, 7.318, 22.674], [9.469, -0.09, 14.437], [6.074, 4.964, 13.545], [9.355, -0.178, 18.423], [5.959, 2.34, 16.62], [9.702, 8.813, 13.721], [4.804, 8.62, 15.832], [4.96, 7.657, 17.427], [9.813, 7.215, 14.772], [8.19, 6.339, 15.717], [8.079, 1.97, 15.275], [0.034, 9.218, 16.543]]}, "run_times": ["melt and quench of 2 cells with the learned potential PET-MAD, 64 runs (155 atoms): 1,915 to 4,981 s each on 4 vCPUs (AMD EPYC, Intel Xeon).", "r²SCAN relaxation, 128 runs (155 atoms): 108 to 999 s each on 16 vCPUs (AMD EPYC, Intel Xeon).", "HSE06 single point, 4 runs (155 atoms): 549 to 798 s each on 16 vCPUs (AMD EPYC, Intel Xeon)."]}